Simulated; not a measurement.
{"formula": "Ba2Ca3InAl5", "space_group": "P-6m2", "property": "optical response and colour of a metal", "method": {"name": "r²SCAN", "program": "dft", "known_error": "In our tests on 21 metals, its reflectance near 633 nm missed the measured one by 4 percentage points in the median, but by 19 to 28 in copper, TiN and AuAl₂, and in an earlier test by 38 in VN."}, "notes": ["The spectrum is that of independent particles, without local fields or spin–orbit coupling. The free electrons' damping isn't calculated, but taken as 0.1 eV. The transitions between bands are smeared by 0.1 eV, and their lifetimes, which would smooth peaks and dips, are left out.", "A reflectance is a flat surface's at normal incidence, and the colour is that of its mirror reflection in daylight. They and ε are means over polarisations. The film is free-standing and has that mean ε, and the sunlight is AM1.5G. The sphere is far smaller than the wavelength, and a value for a range is a mean over photon energy. The dip is the lowest clear local minimum from 390 to 750 nm, and its place is only rough.", "The lowest plasmon is taken as the first energy at which ε₁ rises through zero with an ε₂ under 2, or under 5 if that zero is sharp. The strongest peak of energy loss can lie far higher. Over 8 eV ε₁ often grazes zero, so the plasmon can be many eV wide, and another zero could have counted. Its energy hasn't been tested against measurement."], "values": {"unscreened_plasma_energy_of_free_electrons_eV": 2.52, "least_unscreened_plasma_energy_over_polarisations_eV": 2.38, "polarisation_of_plasmon_and_onset": "none, as they are those of the mean ε", "lowest_plasmon_eV": 10.85, "interband_onset_eV": null, "reflectance_percent": {"450 nm": 50, "550 nm": 53, "633 nm": 50, "650 nm": 49}, "permittivity_at_633_nm": {"ε1": 0.55, "ε2": 16}, "dip_in_reflectance": {"wavelength_nm": 670, "reflectance_percent": 48}, "interband_ε2": {"0.5 eV": 70, "0.75 eV": 53, "1 eV": 41, "1.25 eV": 25, "1.5 eV": 16, "2 eV": 16, "3 eV": 10, "5 eV": 4.9}, "colour_CIELAB": {"L*": 77, "a*": -3, "b*": 2, "C*": 4}, "sunlight_absorbed_by_an_opaque_piece_percent": 42, "daylight_through_a_10_nm_film_percent": 28, "width_of_hyperbolic_range_eV": 0.0, "absorption_of_a_small_sphere_in_water_um2_per_um3": {"400 to 700 nm": 20, "700 to 1350 nm": 7.1}, "mean_interband_ε2_from_800_to_2500_nm": 39}, "structure": {"cell": {"a": 5.77, "c": 10.803}, "sites": [["Ba", "2g", 0, 0, 0.1915], ["Ca", "1c", "1/3", "2/3", 0], ["Ca", "2i", "2/3", "1/3", 0.3357], ["In", "1e", "2/3", "1/3", 0], ["Al", "2h", "1/3", "2/3", 0.3065], ["Al", "3k", 0.1618, 0.8382, 0.5]], "relaxed_in": "r²SCAN", "starting_structure": "a calculated one from the Open Quantum Materials Database"}, "ground_state": {"method": "r²SCAN", "program": "dft", "energy_above_hull_meV_per_atom": 9, "magnetic_order": "none"}, "notes_on_the_results": {"notes": ["The free electrons' plasma energy is 2.52 eV (2.6 across c and 2.4 along c). The mean ε₁ first rises through zero at 0.30 eV, but with an ε₂ of 94 that is too damped to count as a plasmon. The lowest zero that is sharp, or has little loss, is the plasmon at 10.85 eV.", "The mean ε₂ of the transitions between bands is already over 1 at 0.3 eV, the lowest energy that is looked at, so no onset is given. A clear window, in which it stays under 1 just above the plasmon, is looked for only where the plasmon lies under 5 eV.", "At 633 nm, by axis, ε is −1.5 + 16i across c and 4.7 + 16i along c. Depending on the polarisation, it reflects 52% across c and 47% along c, a contrast of 5 points.", "The absorption of a small sphere of it in water has no strong, clear peak between 0.5 and 5 eV, but rises to 110 μm² per μm³ by 5 eV. The sphere's plasmon needs ε₁ near −3.5 and a small ε₂.", "From 1.69 eV to 2.15 eV, ε₁ is negative for one polarisation and positive for another, and that is the widest of several such stretches. But to count as hyperbolic it has to be larger in size than ε₂ in both, and no such range is 0.05 eV wide. Within that stretch it comes nearest at 2.04 eV, where ε is −1.9 + 15i across c and 2.6 + 19i along c."]}, "run_times": {"this_property": ["r²SCAN single point with independent-particle optics (11 atoms, 256 k-points, 150 bands, k·p interpolation between the k-points): 1.7 min on 4 vCPUs (AMD EPYC)."]}}